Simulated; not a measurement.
{"formula": "Ca3CrTa3N8", "space_group": "R-3m", "property": "magnetic ordering temperature, exchange couplings and magnons", "method": {"name": "r²SCAN fit to collinear orders' energies, with a classical Monte Carlo", "program": "The DFT code and UppASD 6.0.2", "known_error": "On insulators in our tests, it came within a quarter of the measured ordering temperature for 8 of 17, and was mostly too high."}, "notes": ["These values belong to the calculated collinear order, which may well not be the real one, and another order would have others.", "The couplings are from the energies of collinear orders, with the relaxed crystal held. 6 runs were made, in cells of up to 30 atoms. The k-meshes have 50 to 64 points.", "They are fitted to E = −Σ J e·e over pairs of unit vectors, so a positive J favours parallel spins. There are 3 couplings, out to 9.1 Å, which take in those of longer bonds. They have as many terms as there are energies, so nothing tests the fit.", "The model leaves out anisotropy, which can hold a collinear order against a small gain.", "The Curie–Weiss temperature is much rougher than an ordering temperature, and can have the wrong sign where couplings compete.", "A coupling's neighbours are the number of such pairs that an atom of its first site has, on average.", "With the same couplings, quantum spins S would have mean-field and Curie–Weiss temperatures (S + 1)/S times as large as these classical ones.", "For Cr, Mn, Fe and Ni, r²SCAN's couplings are about 1.2 to 2.2 times too strong (judging by Alaei et al., arXiv:2504.15764). Classical spins order too low, which partly hides that in the temperature.", "The values leave out spin–orbit coupling.", "The remaining notes are on the crystal's structure and ground state.", "r²SCAN can choose the wrong magnetic order, or give one to a crystal that really has none."], "caution": "Some of these results are doubtful; see the notes after them.", "values": {"neel_temperature_K": null, "mean_field_temperature_K": null, "curie_weiss_temperature_K": -102, "model_keeps_the_order": false, "magnon_bandwidth_meV": null, "mean_spins_with_what_they_induce_μB": {"Cr": 3.0}, "chief_couplings": [{"pair": "Cr–Cr", "distance_Å": 6.23, "neighbours": 6, "spins": "67% opposed", "J_meV": -3.56}, {"pair": "Cr–Cr", "distance_Å": 6.61, "neighbours": 6, "spins": "67% opposed", "J_meV": -1.02}, {"pair": "Cr–Cr", "distance_Å": 9.09, "neighbours": 6, "spins": "parallel", "J_meV": 0.2}]}, "structure": {"cell": {"a": 6.228, "c": 16.656}, "sites": [["Ca", "9d", 0.5, 0, 0.5], ["Cr", "3a", 0, 0, 0], ["Ta", "9e", 0.5, 0, 0], ["N", "6c", 0, 0, 0.2622], ["N", "18h", 0.165, 0.835, 0.6013]], "relaxed_in": "r²SCAN", "starting_structure": "a calculated one from the Alexandria database"}, "ground_state": {"method": "r²SCAN", "program": "dft", "energy_above_hull_meV_per_atom": 55, "magnetic_order": "antiferromagnetic"}, "notes_on_the_results": {"notes": ["All of one atom's couplings add up to: Cr +10.4 meV. In such a sum each counts as positive where it favours this order. In the model, parallel spins lie 18 meV per spin above this order, with the structure held.", "Cooled in UppASD, the model ends in a spiral or canted state, 0.47 meV per spin below this order. That gain is 8.4% of the cooled state's energy. In that state the Cr–Cr pairs at 6.23 Å that are parallel in this order have a mean cosine of 0.00, and the Cr–Cr pairs at 6.23 Å that are opposed in this order have a mean cosine of −0.71.", "In a classical Monte Carlo (UppASD) the cooled state orders at 15 K, against 44 K in mean field. Since that state isn't the collinear order that was calculated, neither of its temperatures is given as a value.", "The remaining notes are on the crystal's structure and ground state.", "Calculated moments can open a gap as narrow as this crystal's in one that is really a metal, as r²SCAN's do in TaSe₂, though a real gap may also be wider."]}, "run_times": {"this_property": ["r²SCAN single point, 6 runs (30 atoms, spin-polarised): from 9 s (50 k-points) to 24 s (60 k-points) on 16 vCPUs, summing to 88 s.", "UppASD, classical Heisenberg Monte Carlo temperature scan with the model's ground state (2 spins and 18 couplings per cell, supercells of some thousands of spins): 44 s on 16 vCPUs (AMD EPYC).", "Together these used 35 vCPU-minutes."]}}